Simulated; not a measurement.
{"formula": "La3ZrPd12", "space_group": "P4/mmm", "property": "Bader charges", "method": {"name": "r²SCAN, with Bader's analysis of the density", "program": "our DFT code", "known_error": "In our tests on over 100 crystals, our DFT code's and VASP's mean charges of an element differed by 0.01 e in the median, and by about 0.3 e at most, in perchlorates, where our DFT code's match a calculation with all the electrons."}, "notes": ["Sites are numbered by element in the order of the structure's list, and are given only where an element's atoms differ by 0.05 e or more.", "A Bader charge is not an oxidation state: in a salt it's usually smaller, and in an alloy it also counts how the atoms share the space.", "Our own script averages the atoms' charges, and gives any maximum of the density on a bond between two like atoms of a non-metal or metalloid to those atoms.", "Electrons between the atoms, as in an electride, count as an atom's unless the density has a maximum there."], "values": {"mean_charges_e": {"La": 1.46, "Zr": 1.81, "Pd": -0.52}, "charges_of_unlike_sites_e": {"Pd1": -0.51, "Pd2": -0.49, "Pd3": -0.51, "Pd4": -0.49, "Pd5": -0.55}, "mean_basin_volumes_Å3": {"La": 18.0, "Zr": 12.8, "Pd": 18.3}}, "structure": {"cell": {"a": 4.148, "c": 16.617}, "sites": [["La", "1a", 0, 0, 0], ["La", "2g", 0, 0, 0.2544], ["Zr", "1b", 0, 0, 0.5], ["Pd", "1c", 0.5, 0.5, 0], ["Pd", "1d", 0.5, 0.5, 0.5], ["Pd", "2h", 0.5, 0.5, 0.2577], ["Pd", "4i", 0, 0.5, 0.1284], ["Pd", "4i", 0, 0.5, 0.3866]], "relaxed_in": "r²SCAN", "starting_structure": "a calculated one from the Alexandria database"}, "ground_state": {"method": "r²SCAN", "program": "our DFT code", "energy_above_hull_meV_per_atom": 5, "magnetic_order": "none"}, "run_times": {"this_property": ["Our DFT code, r²SCAN single point with Bader charges (16 atoms, 768 k-points): 29 s on 16 vCPUs (AMD EPYC)."]}}